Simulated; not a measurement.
{"material": "amorphous Si₀.₆Hf₀.₄O₂ on 4H-SiC", "family": "amorphous insulators on GaN and silicon carbide", "design": {"channel": "4H-SiC", "host": "Si", "guest": "Hf", "share": 0.4, "nitrogen": 0}, "what": "one periodic stack of amorphous Si₀.₆Hf₀.₄O₂ and 4H-SiC(0001), with two interfaces", "formula": "Hf14C120H24O82Si141", "method": "Quenched from the melt with the learned potential PET-MAD, and partly relaxed in r²SCAN with the channel's inner planes held. The barriers use this stack's line-up, HSE06 edges for the channel, and dielectric-dependent PBE0 edges for the vibrating glass. The channel is two mirrored halves, whose backs are capped with hydrogen and face each other across a gap.", "check_against_measurements": {"summary": "Barriers for holes were compared with 18 photoemission values from three groups, mostly of simple oxides on GaN. A change of insulator within one group's values was 0.63 eV off, against 1.03 eV for predicting no change, but among the metal oxides alone it was hardly better than predicting no change. Barriers for electrons failed the same check (1.6 eV off, no better than no change), and oxynitrides, the interface's own dipole and the other properties are unchecked.", "properties": {"barrier for holes": {"bar": "missed, with an error in a change of 0.63 eV, where 0.5 was allowed and predicting no change gives 1.03", "least_change_taken_as_resolved": "0.65 eV"}}, "failed": {"barrier for electrons": "an error in a change of 1.63 eV, against a bar of 0.50 and 1.60 for predicting no change"}}, "known_limit": "Against 12 measured cases on GaN and SiC, ten of this method's conduction edges were within about 0.8 eV, as often high as low. MgO's was about 3 eV too low, and that of an oxide of Al and Ti 1.5 eV too high. So a change in the barrier for electrons between insulators was no better than predicting none.", "caveats": ["By our own rule, a cell is partly crystallised if its cations' strongest Bragg peak is over half a perfect crystal's. Glassy ones have 0.15 to 0.4 of it, and some lie between.", "The hybrid's gaps of these glasses can miss those of real films by about 2 eV either way. Silica's is 9.9 eV against a measured 8.9 (Afanas'ev and Stesmans, 2000), and MgO's barriers on GaN are 2.3 eV for holes and 0.1 for electrons, against a measured 1.2 and 2.8 (Supardan and colleagues, 2019)."], "against_photoemission": "This very pair wasn't compared. In the check's SiO₂ on 4H-SiC, the insulator's conduction edge over the channel's valence edge is 0.13 eV above one group's measured value, and the barrier for holes is 0.88 eV above one group's measured value. This design may miss by another amount.", "quench_ps": 13.8, "partly_crystallised": false, "strongest_bragg_peak_of_the_cations": 0.239, "barriers_ev": {"electrons": 1.704, "holes": 3.14}, "r2scan_gap_at_one_k_point_ev": 2.229, "largest_force_left_ev_angstrom": 0.132, "structure_from_learned_potential": {"lattice_angstrom": [[9.228, 5.328, 0.0], [-9.228, 5.328, 0.0], [0.0, 0.0, 48.768]], "sites_fractional": [["Si", 0.9974, 0.4946, 0.5632], ["Si", 0.1572, 0.8272, 0.563], ["Si", 0.0006, 0.0003, 0.5597], ["Si", 0.1685, 0.3428, 0.5594], ["Si", 0.3339, 0.6713, 0.5622], ["Si", 0.3294, 0.1724, 0.5632], ["Si", 0.5028, 0.5088, 0.5632], ["Si", 0.669, 0.8368, 0.5602], ["Si", 0.4993, 0.997, 0.5639], ["Si", 0.6687, 0.3367, 0.5649], ["Si", 0.8304, 0.6712, 0.5632], ["Si", 0.8377, 0.1662, 0.5609], ["C", 0.1632, 0.6639, 0.5499], ["C", 0.3302, 0.0005, 0.5519], ["C", 0.1662, 0.1714, 0.5484], ["C", 0.337, 0.5064, 0.5488], ["C", 0.4997, 0.8354, 0.5485], ["C", 0.5008, 0.3362, 0.5514], ["C", 0.6677, 0.6687, 0.5483], ["C", 0.8354, 0.0015, 0.5476], ["C", 0.6663, 0.1671, 0.5512], ["C", 0.8338, 0.503, 0.551], ["C", 0.997, 0.8323, 0.5483], ["C", 0.9984, 0.3348, 0.5474], ["Si", 0.1656, 0.6657, 0.5108], ["Si", 0.3328, 0.0, 0.5115], ["Si", 0.1668, 0.1674, 0.5099], ["Si", 0.3347, 0.5018, 0.5102], ["Si", 0.4996, 0.8336, 0.5103], ["Si", 0.5004, 0.3339, 0.5114], ["Si", 0.667, 0.6666, 0.5102], ["Si", 0.8337, 0.0003, 0.5096], ["Si", 0.6661, 0.1667, 0.5113], ["Si", 0.8335, 0.5007, 0.5113], ["Si", 0.999, 0.8323, 0.5101], ["Si", 0.9995, 0.3339, 0.5096], ["C", 0.1667, 0.5, 0.4975], ["C", 0.3333, 0.8333, 0.4975], ["C", 0.1667, 1.0, 0.4975], ["C", 0.3333, 0.3333, 0.4975], ["C", 0.5, 0.6667, 0.4975], ["C", 0.5, 0.1667, 0.4975], ["C", 0.6667, 0.5, 0.4975], ["C", 0.8333, 0.8333, 0.4975], ["C", 0.6667, 1.0, 0.4975], ["C", 0.8333, 0.3333, 0.4975], ["C", 0.0, 0.6667, 0.4975], ["C", 0.0, 0.1667, 0.4975], ["Si", 0.1667, 0.5, 0.4587], ["Si", 0.3333, 0.8333, 0.4587], ["Si", 0.1667, 1.0, 0.4587], ["Si", 0.3333, 0.3333, 0.4587], ["Si", 0.5, 0.6667, 0.4587], ["Si", 0.5, 0.1667, 0.4587], ["Si", 0.6667, 0.5, 0.4587], ["Si", 0.8333, 0.8333, 0.4587], ["Si", 0.6667, 1.0, 0.4587], ["Si", 0.8333, 0.3333, 0.4587], ["Si", 0.0, 0.6667, 0.4587], ["Si", 0.0, 0.1667, 0.4587], ["C", 0.1667, 0.6667, 0.4457], ["C", 0.3333, 0.0, 0.4457], ["C", 0.1667, 0.1667, 0.4457], ["C", 0.3333, 0.5, 0.4457], ["C", 0.5, 0.8333, 0.4457], ["C", 0.5, 0.3333, 0.4457], ["C", 0.6667, 0.6667, 0.4457], ["C", 0.8333, 0.0, 0.4457], ["C", 0.6667, 0.1667, 0.4457], ["C", 0.8333, 0.5, 0.4457], ["C", 0.0, 0.8333, 0.4457], ["C", 0.0, 0.3333, 0.4457], ["Si", 0.1667, 0.6667, 0.407], ["Si", 0.3333, 0.0, 0.407], ["Si", 0.1667, 0.1667, 0.407], ["Si", 0.3333, 0.5, 0.407], ["Si", 0.5, 0.8333, 0.407], ["Si", 0.5, 0.3333, 0.407], ["Si", 0.6667, 0.6667, 0.407], ["Si", 0.8333, 0.0, 0.407], ["Si", 0.6667, 0.1667, 0.407], ["Si", 0.8333, 0.5, 0.407], ["Si", 0.0, 0.8333, 0.407], ["Si", 0.0, 0.3333, 0.407], ["C", 1.0, 0.5, 0.3942], ["C", 0.1667, 0.8333, 0.3942], ["C", 0.0, 0.0, 0.3942], ["C", 0.1667, 0.3333, 0.3942], ["C", 0.3333, 0.6667, 0.3942], ["C", 0.3333, 0.1667, 0.3942], ["C", 0.5, 0.5, 0.3942], ["C", 0.6667, 0.8333, 0.3942], ["C", 0.5, 1.0, 0.3942], ["C", 0.6667, 0.3333, 0.3942], ["C", 0.8333, 0.6667, 0.3942], ["C", 0.8333, 0.1667, 0.3942], ["Si", 1.0, 0.5, 0.3554], ["Si", 0.1667, 0.8333, 0.3554], ["Si", 0.0, 0.0, 0.3554], ["Si", 0.1667, 0.3333, 0.3554], ["Si", 0.3333, 0.6667, 0.3554], ["Si", 0.3333, 0.1667, 0.3554], ["Si", 0.5, 0.5, 0.3554], ["Si", 0.6667, 0.8333, 0.3554], ["Si", 0.5, 1.0, 0.3554], ["Si", 0.6667, 0.3333, 0.3554], ["Si", 0.8333, 0.6667, 0.3554], ["Si", 0.8333, 0.1667, 0.3554], ["C", 0.1667, 0.6667, 0.3425], ["C", 0.3333, 0.0, 0.3425], ["C", 0.1667, 0.1667, 0.3425], ["C", 0.3333, 0.5, 0.3425], ["C", 0.5, 0.8333, 0.3425], ["C", 0.5, 0.3333, 0.3425], ["C", 0.6667, 0.6667, 0.3425], ["C", 0.8333, 0.0, 0.3425], ["C", 0.6667, 0.1667, 0.3425], ["C", 0.8333, 0.5, 0.3425], ["C", 0.0, 0.8333, 0.3425], ["C", 0.0, 0.3333, 0.3425], ["H", 0.1667, 0.6667, 0.3205], ["H", 0.3333, 0.0, 0.3205], ["H", 0.1667, 0.1667, 0.3205], ["H", 0.3333, 0.5, 0.3205], ["H", 0.5, 0.8333, 0.3205], ["H", 0.5, 0.3333, 0.3205], ["H", 0.6667, 0.6667, 0.3205], ["H", 0.8333, 0.0, 0.3205], ["H", 0.6667, 0.1667, 0.3205], ["H", 0.8333, 0.5, 0.3205], ["H", 0.0, 0.8333, 0.3205], ["H", 0.0, 0.3333, 0.3205], ["Si", 0.0011, 0.5015, 0.0019], ["Si", 0.1633, 0.8311, 0.9997], ["Si", 0.0017, 0.0118, 0.9986], ["Si", 0.17, 0.3372, 0.9996], ["Si", 0.3363, 0.6776, 0.9981], ["Si", 0.3358, 0.1692, 0.0003], ["Si", 0.507, 0.5022, 0.9981], ["Si", 0.6708, 0.8358, 0.9983], ["Si", 0.5025, 0.0023, 0.0027], ["Si", 0.6685, 0.3355, 0.0029], ["Si", 0.8361, 0.6687, 0.0006], ["Si", 0.831, 0.1677, 0.0024], ["C", 0.1678, 0.6692, 0.0135], ["C", 0.3311, 0.9983, 0.0123], ["C", 0.1698, 0.1708, 0.0128], ["C", 0.3382, 0.5066, 0.0102], ["C", 0.5047, 0.8358, 0.0128], ["C", 0.5005, 0.3355, 0.0132], ["C", 0.6694, 0.6688, 0.012], ["C", 0.834, 0.0017, 0.0129], ["C", 0.6665, 0.1685, 0.0156], ["C", 0.8349, 0.5029, 0.0142], ["C", 0.0014, 0.8406, 0.0117], ["C", 0.0019, 0.3346, 0.013], ["Si", 0.1673, 0.6674, 0.0518], ["Si", 0.3322, 0.9992, 0.0517], ["Si", 0.167, 0.1672, 0.0515], ["Si", 0.3346, 0.5016, 0.0505], ["Si", 0.5011, 0.8333, 0.0515], ["Si", 0.4996, 0.334, 0.0518], ["Si", 0.6668, 0.6669, 0.0512], ["Si", 0.8332, 0.9996, 0.0516], ["Si", 0.6666, 0.1667, 0.053], ["Si", 0.8336, 0.5007, 0.0524], ["Si", 0.0003, 0.8351, 0.0512], ["Si", 0.0006, 0.3336, 0.0519], ["C", 0.1667, 0.5, 0.0644], ["C", 0.3333, 0.8333, 0.0644], ["C", 0.1667, 1.0, 0.0644], ["C", 0.3333, 0.3333, 0.0644], ["C", 0.5, 0.6667, 0.0644], ["C", 0.5, 0.1667, 0.0644], ["C", 0.6667, 0.5, 0.0644], ["C", 0.8333, 0.8333, 0.0644], ["C", 0.6667, 1.0, 0.0644], ["C", 0.8333, 0.3333, 0.0644], ["C", 0.0, 0.6667, 0.0644], ["C", 0.0, 0.1667, 0.0644], ["Si", 0.1667, 0.5, 0.1033], ["Si", 0.3333, 0.8333, 0.1033], ["Si", 0.1667, 1.0, 0.1033], ["Si", 0.3333, 0.3333, 0.1033], ["Si", 0.5, 0.6667, 0.1033], ["Si", 0.5, 0.1667, 0.1033], ["Si", 0.6667, 0.5, 0.1033], ["Si", 0.8333, 0.8333, 0.1033], ["Si", 0.6667, 1.0, 0.1033], ["Si", 0.8333, 0.3333, 0.1033], ["Si", 0.0, 0.6667, 0.1033], ["Si", 0.0, 0.1667, 0.1033], ["C", 0.1667, 0.6667, 0.1162], ["C", 0.3333, 0.0, 0.1162], ["C", 0.1667, 0.1667, 0.1162], ["C", 0.3333, 0.5, 0.1162], ["C", 0.5, 0.8333, 0.1162], ["C", 0.5, 0.3333, 0.1162], ["C", 0.6667, 0.6667, 0.1162], ["C", 0.8333, 0.0, 0.1162], ["C", 0.6667, 0.1667, 0.1162], ["C", 0.8333, 0.5, 0.1162], ["C", 0.0, 0.8333, 0.1162], ["C", 0.0, 0.3333, 0.1162], ["Si", 0.1667, 0.6667, 0.1549], ["Si", 0.3333, 0.0, 0.1549], ["Si", 0.1667, 0.1667, 0.1549], ["Si", 0.3333, 0.5, 0.1549], ["Si", 0.5, 0.8333, 0.1549], ["Si", 0.5, 0.3333, 0.1549], ["Si", 0.6667, 0.6667, 0.1549], ["Si", 0.8333, 0.0, 0.1549], ["Si", 0.6667, 0.1667, 0.1549], ["Si", 0.8333, 0.5, 0.1549], ["Si", 0.0, 0.8333, 0.1549], ["Si", 0.0, 0.3333, 0.1549], ["C", 1.0, 0.5, 0.1677], ["C", 0.1667, 0.8333, 0.1677], ["C", 0.0, 0.0, 0.1677], ["C", 0.1667, 0.3333, 0.1677], ["C", 0.3333, 0.6667, 0.1677], ["C", 0.3333, 0.1667, 0.1677], ["C", 0.5, 0.5, 0.1677], ["C", 0.6667, 0.8333, 0.1677], ["C", 0.5, 1.0, 0.1677], ["C", 0.6667, 0.3333, 0.1677], ["C", 0.8333, 0.6667, 0.1677], ["C", 0.8333, 0.1667, 0.1677], ["Si", 1.0, 0.5, 0.2065], ["Si", 0.1667, 0.8333, 0.2065], ["Si", 0.0, 0.0, 0.2065], ["Si", 0.1667, 0.3333, 0.2065], ["Si", 0.3333, 0.6667, 0.2065], ["Si", 0.3333, 0.1667, 0.2065], ["Si", 0.5, 0.5, 0.2065], ["Si", 0.6667, 0.8333, 0.2065], ["Si", 0.5, 1.0, 0.2065], ["Si", 0.6667, 0.3333, 0.2065], ["Si", 0.8333, 0.6667, 0.2065], ["Si", 0.8333, 0.1667, 0.2065], ["C", 0.1667, 0.6667, 0.2194], ["C", 0.3333, 0.0, 0.2194], ["C", 0.1667, 0.1667, 0.2194], ["C", 0.3333, 0.5, 0.2194], ["C", 0.5, 0.8333, 0.2194], ["C", 0.5, 0.3333, 0.2194], ["C", 0.6667, 0.6667, 0.2194], ["C", 0.8333, 0.0, 0.2194], ["C", 0.6667, 0.1667, 0.2194], ["C", 0.8333, 0.5, 0.2194], ["C", 0.0, 0.8333, 0.2194], ["C", 0.0, 0.3333, 0.2194], ["H", 0.1667, 0.6667, 0.2414], ["H", 0.3333, 0.0, 0.2414], ["H", 0.1667, 0.1667, 0.2414], ["H", 0.3333, 0.5, 0.2414], ["H", 0.5, 0.8333, 0.2414], ["H", 0.5, 0.3333, 0.2414], ["H", 0.6667, 0.6667, 0.2414], ["H", 0.8333, 0.0, 0.2414], ["H", 0.6667, 0.1667, 0.2414], ["H", 0.8333, 0.5, 0.2414], ["H", 0.0, 0.8333, 0.2414], ["H", 0.0, 0.3333, 0.2414], ["Si", 0.6149, 0.2397, 0.7404], ["O", 0.8359, 0.3393, 0.894], ["O", 0.4729, 0.3277, 0.9225], ["O", 0.5146, 0.5383, 0.5958], ["Hf", 0.3184, 0.2515, 0.7544], ["Si", 0.0827, 0.4505, 0.7157], ["O", 0.1026, 0.4692, 0.8962], ["O", 0.671, 0.3178, 0.9696], ["Si", 0.6497, 0.6733, 0.7117], ["O", 0.1474, 0.0026, 0.6366], ["O", 0.5272, 0.8854, 0.9203], ["O", 0.8624, 0.0185, 0.7442], ["O", 0.8398, 0.8614, 0.6419], ["O", 0.7754, 0.0781, 0.6828], ["Hf", 0.8545, 0.5679, 0.7621], ["O", 0.9132, 0.4375, 0.7797], ["O", 0.9337, 0.3051, 0.639], ["O", 0.5828, 0.5418, 0.651], ["O", 0.0181, 0.9959, 0.5933], ["Si", 0.6672, 0.1736, 0.9576], ["O", 0.9776, 0.2276, 0.9255], ["O", 0.9774, 0.6197, 0.9221], ["O", 0.9878, 0.3272, 0.7386], ["O", 0.6167, 0.1757, 0.7097], ["O", 0.6351, 0.38, 0.8707], ["O", 0.7001, 0.4142, 0.7411], ["O", 0.9817, 0.5037, 0.7013], ["Hf", 0.9936, 0.8003, 0.6254], ["O", 0.9155, 0.6109, 0.6479], ["Hf", 0.3529, 0.8597, 0.9357], ["Si", 0.8939, 0.29, 0.7666], ["O", 0.6558, 0.0688, 0.8697], ["O", 0.5119, 0.8994, 0.7366], ["O", 0.6803, 0.8335, 0.9652], ["Si", 0.5409, 0.4976, 0.9313], ["O", 0.7293, 0.6, 0.7886], ["O", 0.8708, 0.1716, 0.5938], ["Si", 0.0765, 0.1906, 0.945], ["O", 0.9826, 0.7086, 0.7357], ["O", 0.7011, 0.5962, 0.9164], ["O", 0.5282, 0.3401, 0.6903], ["O", 0.9993, 0.5156, 0.9685], ["O", 0.857, 0.6626, 0.9671], ["O", 0.1328, 0.8395, 0.6763], ["Hf", 0.7129, 0.0234, 0.7211], ["Hf", 0.8994, 0.0659, 0.6553], ["O", 0.356, 0.0454, 0.9213], ["O", 0.1216, 0.8005, 0.5956], ["Hf", 0.9665, 0.675, 0.6947], ["O", 0.9924, 0.624, 0.8716], ["O", 0.6466, 0.1678, 0.9263], ["O", 0.9284, 0.189, 0.786], ["O", 0.6854, 0.3482, 0.5983], ["O", 0.0508, 0.1057, 0.6817], ["O", 0.4725, 0.5958, 0.9223], ["Si", 0.5811, 0.595, 0.7758], ["O", 0.0016, 0.0451, 0.9653], ["Si", 0.4206, 0.8264, 0.6166], ["Si", 0.0124, 0.304, 0.6097], ["Si", 0.3378, 0.1742, 0.9337], ["O", 0.1296, 0.1306, 0.7703], ["Si", 0.9901, 0.6487, 0.9542], ["O", 0.3383, 0.7167, 0.9661], ["O", 0.2277, 0.5776, 0.7302], ["O", 0.3488, 0.8048, 0.6867], ["O", 0.7668, 0.6839, 0.8501], ["O", 0.6818, 0.8485, 0.5927], ["O", 0.7717, 0.9187, 0.8945], ["O", 0.6353, 0.6595, 0.7448], ["O", 0.8245, 0.6845, 0.5975], ["Si", 0.4788, 0.4432, 0.6745], ["Hf", 0.6367, 0.7, 0.622], ["O", 0.2366, 0.7462, 0.9049], ["Si", 0.083, 0.6123, 0.8967], ["Hf", 0.4141, 0.7291, 0.7143], ["Si", 0.1841, 0.2625, 0.6892], ["O", 0.5192, 0.787, 0.6362], ["O", 0.1258, 0.3756, 0.692], ["Hf", 0.8194, 0.4088, 0.6301], ["O", 0.8053, 0.1647, 0.9692], ["O", 0.258, 0.2597, 0.718], ["Hf", 0.7875, 0.5744, 0.8792], ["O", 0.6783, 0.2783, 0.6573], ["O", 0.3391, 0.1677, 0.9671], ["O", 0.3113, 0.3364, 0.6662], ["O", 0.5174, 0.0255, 0.969], ["O", 0.7216, 0.1869, 0.7554], ["O", 0.5686, 0.7035, 0.7971], ["O", 0.9391, 0.1832, 0.8736], ["Si", 0.9547, 0.0595, 0.7727], ["O", 0.3037, 0.1858, 0.5967], ["O", 0.3089, 0.8469, 0.6365], ["Si", 0.5579, 0.2121, 0.6804], ["Si", 0.9667, 0.3033, 0.8969], ["O", 0.1648, 0.3663, 0.5925], ["Hf", 0.627, 0.2106, 0.8888], ["Si", 0.2999, 0.8961, 0.6672], ["O", 0.4365, 0.4395, 0.7729], ["Si", 0.1523, 0.1101, 0.6136], ["O", 0.7743, 0.6591, 0.6977], ["O", 0.4842, 0.5543, 0.7002], ["O", 0.9845, 0.4543, 0.5973], ["O", 0.6432, 0.8177, 0.7045], ["O", 0.4965, 0.9745, 0.5975], ["O", 0.3345, 0.6902, 0.5955], ["Hf", 0.6427, 0.7978, 0.9246], ["O", 0.4097, 0.0673, 0.6726], ["O", 0.533, 0.4962, 0.9653], ["O", 0.1627, 0.3266, 0.9662], ["O", 0.1891, 0.1711, 0.9257], ["Hf", 0.7534, 0.7944, 0.8188], ["O", 0.7746, 0.9549, 0.8405], ["O", 0.1404, 0.804, 0.9649], ["Si", 0.7854, 0.0284, 0.8697], ["O", 0.0731, 0.1951, 0.6276], ["O", 0.4559, 0.1771, 0.7529], ["O", 0.9013, 0.9197, 0.7921]]}, "structure_after_r2scan": {"lattice_angstrom": [[9.228, 5.328, 0.0], [-9.228, 5.328, 0.0], [0.0, 0.0, 48.768]], "sites_fractional": [["Si", 0.9974, 0.5014, 0.5627], ["Si", 0.1631, 0.8289, 0.5614], ["Si", 0.0007, 0.997, 0.5591], ["Si", 0.1672, 0.3366, 0.5602], ["Si", 0.3334, 0.6673, 0.5614], ["Si", 0.3301, 0.1659, 0.5629], ["Si", 0.5023, 0.5036, 0.5626], ["Si", 0.6713, 0.833, 0.5608], ["Si", 0.501, 0.9923, 0.5639], ["Si", 0.6695, 0.3326, 0.5646], ["Si", 0.831, 0.6653, 0.5616], ["Si", 0.8401, 0.1674, 0.5622], ["C", 0.1658, 0.6648, 0.5489], ["C", 0.3346, 0.9994, 0.551], ["C", 0.1674, 0.168, 0.5484], ["C", 0.3347, 0.501, 0.5491], ["C", 0.5018, 0.8316, 0.5486], ["C", 0.5001, 0.3319, 0.5514], ["C", 0.6675, 0.6654, 0.548], ["C", 0.8361, 0.0017, 0.5484], ["C", 0.6678, 0.1636, 0.5515], ["C", 0.8311, 0.4989, 0.5493], ["C", 0.9983, 0.83, 0.5479], ["C", 0.0001, 0.3358, 0.5487], ["Si", 0.166, 0.6659, 0.5104], ["Si", 0.334, 0.0, 0.5111], ["Si", 0.1671, 0.1671, 0.51], ["Si", 0.3339, 0.5005, 0.5104], ["Si", 0.5002, 0.8331, 0.5103], ["Si", 0.5002, 0.333, 0.5114], ["Si", 0.6668, 0.666, 0.5101], ["Si", 0.8336, 0.0005, 0.51], ["Si", 0.6667, 0.1659, 0.5114], ["Si", 0.8326, 0.4997, 0.5107], ["Si", 0.9991, 0.8318, 0.5098], ["Si", 0.9996, 0.3341, 0.5103], ["C", 0.1667, 0.5, 0.4975], ["C", 0.3333, 0.8333, 0.4975], ["C", 0.1667, 1.0, 0.4975], ["C", 0.3333, 0.3333, 0.4975], ["C", 0.5, 0.6667, 0.4975], ["C", 0.5, 0.1667, 0.4975], ["C", 0.6667, 0.5, 0.4975], ["C", 0.8333, 0.8333, 0.4975], ["C", 0.6667, 1.0, 0.4975], ["C", 0.8333, 0.3333, 0.4975], ["C", 0.0, 0.6667, 0.4975], ["C", 0.0, 0.1667, 0.4975], ["Si", 0.1667, 0.5, 0.4587], ["Si", 0.3333, 0.8333, 0.4587], ["Si", 0.1667, 1.0, 0.4587], ["Si", 0.3333, 0.3333, 0.4587], ["Si", 0.5, 0.6667, 0.4587], ["Si", 0.5, 0.1667, 0.4587], ["Si", 0.6667, 0.5, 0.4587], ["Si", 0.8333, 0.8333, 0.4587], ["Si", 0.6667, 1.0, 0.4587], ["Si", 0.8333, 0.3333, 0.4587], ["Si", 0.0, 0.6667, 0.4587], ["Si", 0.0, 0.1667, 0.4587], ["C", 0.1667, 0.6667, 0.4457], ["C", 0.3333, 0.0, 0.4457], ["C", 0.1667, 0.1667, 0.4457], ["C", 0.3333, 0.5, 0.4457], ["C", 0.5, 0.8333, 0.4457], ["C", 0.5, 0.3333, 0.4457], ["C", 0.6667, 0.6667, 0.4457], ["C", 0.8333, 0.0, 0.4457], ["C", 0.6667, 0.1667, 0.4457], ["C", 0.8333, 0.5, 0.4457], ["C", 0.0, 0.8333, 0.4457], ["C", 0.0, 0.3333, 0.4457], ["Si", 0.1667, 0.6667, 0.407], ["Si", 0.3333, 0.0, 0.407], ["Si", 0.1667, 0.1667, 0.407], ["Si", 0.3333, 0.5, 0.407], ["Si", 0.5, 0.8333, 0.407], ["Si", 0.5, 0.3333, 0.407], ["Si", 0.6667, 0.6667, 0.407], ["Si", 0.8333, 0.0, 0.407], ["Si", 0.6667, 0.1667, 0.407], ["Si", 0.8333, 0.5, 0.407], ["Si", 0.0, 0.8333, 0.407], ["Si", 0.0, 0.3333, 0.407], ["C", 1.0, 0.5, 0.3942], ["C", 0.1667, 0.8333, 0.3942], ["C", 0.0, 0.0, 0.3942], ["C", 0.1667, 0.3333, 0.3942], ["C", 0.3333, 0.6667, 0.3942], ["C", 0.3333, 0.1667, 0.3942], ["C", 0.5, 0.5, 0.3942], ["C", 0.6667, 0.8333, 0.3942], ["C", 0.5, 1.0, 0.3942], ["C", 0.6667, 0.3333, 0.3942], ["C", 0.8333, 0.6667, 0.3942], ["C", 0.8333, 0.1667, 0.3942], ["Si", 1.0, 0.5, 0.3554], ["Si", 0.1667, 0.8333, 0.3554], ["Si", 0.0, 0.0, 0.3554], ["Si", 0.1667, 0.3333, 0.3554], ["Si", 0.3333, 0.6667, 0.3554], ["Si", 0.3333, 0.1667, 0.3554], ["Si", 0.5, 0.5, 0.3554], ["Si", 0.6667, 0.8333, 0.3554], ["Si", 0.5, 1.0, 0.3554], ["Si", 0.6667, 0.3333, 0.3554], ["Si", 0.8333, 0.6667, 0.3554], ["Si", 0.8333, 0.1667, 0.3554], ["C", 0.1667, 0.6667, 0.3425], ["C", 0.3333, 0.0, 0.3425], ["C", 0.1667, 0.1667, 0.3425], ["C", 0.3333, 0.5, 0.3425], ["C", 0.5, 0.8333, 0.3425], ["C", 0.5, 0.3333, 0.3425], ["C", 0.6667, 0.6667, 0.3425], ["C", 0.8333, 0.0, 0.3425], ["C", 0.6667, 0.1667, 0.3425], ["C", 0.8333, 0.5, 0.3425], ["C", 0.0, 0.8333, 0.3425], ["C", 0.0, 0.3333, 0.3425], ["H", 0.1667, 0.6667, 0.3205], ["H", 0.3333, 0.0, 0.3205], ["H", 0.1667, 0.1667, 0.3205], ["H", 0.3333, 0.5, 0.3205], ["H", 0.5, 0.8333, 0.3205], ["H", 0.5, 0.3333, 0.3205], ["H", 0.6667, 0.6667, 0.3205], ["H", 0.8333, 0.0, 0.3205], ["H", 0.6667, 0.1667, 0.3205], ["H", 0.8333, 0.5, 0.3205], ["H", 0.0, 0.8333, 0.3205], ["H", 0.0, 0.3333, 0.3205], ["Si", 0.9988, 0.4984, 0.0019], ["Si", 0.1617, 0.8285, 0.9997], ["Si", 0.9976, 0.0069, 0.999], ["Si", 0.166, 0.3323, 0.9988], ["Si", 0.3346, 0.6741, 0.9978], ["Si", 0.332, 0.1655, 0.9999], ["Si", 0.5053, 0.4993, 0.9974], ["Si", 0.6682, 0.834, 0.9988], ["Si", 0.5001, 0.0002, 0.0024], ["Si", 0.6657, 0.3334, 0.0027], ["Si", 0.8342, 0.6661, 0.0001], ["Si", 0.8284, 0.1653, 0.0021], ["C", 0.1665, 0.6665, 0.0132], ["C", 0.3293, 0.9963, 0.0121], ["C", 0.167, 0.1677, 0.0126], ["C", 0.3355, 0.5028, 0.0093], ["C", 0.5018, 0.8338, 0.0127], ["C", 0.4976, 0.3327, 0.0129], ["C", 0.6675, 0.6664, 0.0117], ["C", 0.8316, 0.9999, 0.0132], ["C", 0.6642, 0.1665, 0.0153], ["C", 0.8327, 0.5005, 0.014], ["C", 0.9995, 0.8375, 0.0115], ["C", 0.9999, 0.3321, 0.0127], ["Si", 0.1672, 0.667, 0.0517], ["Si", 0.3318, 0.9987, 0.0516], ["Si", 0.1666, 0.1668, 0.0514], ["Si", 0.334, 0.5007, 0.0502], ["Si", 0.5005, 0.833, 0.0514], ["Si", 0.499, 0.3335, 0.0516], ["Si", 0.6666, 0.6663, 0.051], ["Si", 0.8328, 0.9995, 0.0517], ["Si", 0.6662, 0.1663, 0.0529], ["Si", 0.833, 0.5003, 0.0522], ["Si", 0.0, 0.8346, 0.0511], ["Si", 0.0003, 0.333, 0.0517], ["C", 0.1667, 0.5, 0.0644], ["C", 0.3333, 0.8333, 0.0644], ["C", 0.1667, 1.0, 0.0644], ["C", 0.3333, 0.3333, 0.0644], ["C", 0.5, 0.6667, 0.0644], ["C", 0.5, 0.1667, 0.0644], ["C", 0.6667, 0.5, 0.0644], ["C", 0.8333, 0.8333, 0.0644], ["C", 0.6667, 1.0, 0.0644], ["C", 0.8333, 0.3333, 0.0644], ["C", 0.0, 0.6667, 0.0644], ["C", 0.0, 0.1667, 0.0644], ["Si", 0.1667, 0.5, 0.1033], ["Si", 0.3333, 0.8333, 0.1033], ["Si", 0.1667, 1.0, 0.1033], ["Si", 0.3333, 0.3333, 0.1033], ["Si", 0.5, 0.6667, 0.1033], ["Si", 0.5, 0.1667, 0.1033], ["Si", 0.6667, 0.5, 0.1033], ["Si", 0.8333, 0.8333, 0.1033], ["Si", 0.6667, 1.0, 0.1033], ["Si", 0.8333, 0.3333, 0.1033], ["Si", 0.0, 0.6667, 0.1033], ["Si", 0.0, 0.1667, 0.1033], ["C", 0.1667, 0.6667, 0.1162], ["C", 0.3333, 0.0, 0.1162], ["C", 0.1667, 0.1667, 0.1162], ["C", 0.3333, 0.5, 0.1162], ["C", 0.5, 0.8333, 0.1162], ["C", 0.5, 0.3333, 0.1162], ["C", 0.6667, 0.6667, 0.1162], ["C", 0.8333, 0.0, 0.1162], ["C", 0.6667, 0.1667, 0.1162], ["C", 0.8333, 0.5, 0.1162], ["C", 0.0, 0.8333, 0.1162], ["C", 0.0, 0.3333, 0.1162], ["Si", 0.1667, 0.6667, 0.1549], ["Si", 0.3333, 0.0, 0.1549], ["Si", 0.1667, 0.1667, 0.1549], ["Si", 0.3333, 0.5, 0.1549], ["Si", 0.5, 0.8333, 0.1549], ["Si", 0.5, 0.3333, 0.1549], ["Si", 0.6667, 0.6667, 0.1549], ["Si", 0.8333, 0.0, 0.1549], ["Si", 0.6667, 0.1667, 0.1549], ["Si", 0.8333, 0.5, 0.1549], ["Si", 0.0, 0.8333, 0.1549], ["Si", 0.0, 0.3333, 0.1549], ["C", 1.0, 0.5, 0.1677], ["C", 0.1667, 0.8333, 0.1677], ["C", 0.0, 0.0, 0.1677], ["C", 0.1667, 0.3333, 0.1677], ["C", 0.3333, 0.6667, 0.1677], ["C", 0.3333, 0.1667, 0.1677], ["C", 0.5, 0.5, 0.1677], ["C", 0.6667, 0.8333, 0.1677], ["C", 0.5, 1.0, 0.1677], ["C", 0.6667, 0.3333, 0.1677], ["C", 0.8333, 0.6667, 0.1677], ["C", 0.8333, 0.1667, 0.1677], ["Si", 1.0, 0.5, 0.2065], ["Si", 0.1667, 0.8333, 0.2065], ["Si", 0.0, 0.0, 0.2065], ["Si", 0.1667, 0.3333, 0.2065], ["Si", 0.3333, 0.6667, 0.2065], ["Si", 0.3333, 0.1667, 0.2065], ["Si", 0.5, 0.5, 0.2065], ["Si", 0.6667, 0.8333, 0.2065], ["Si", 0.5, 1.0, 0.2065], ["Si", 0.6667, 0.3333, 0.2065], ["Si", 0.8333, 0.6667, 0.2065], ["Si", 0.8333, 0.1667, 0.2065], ["C", 0.1667, 0.6667, 0.2194], ["C", 0.3333, 0.0, 0.2194], ["C", 0.1667, 0.1667, 0.2194], ["C", 0.3333, 0.5, 0.2194], ["C", 0.5, 0.8333, 0.2194], ["C", 0.5, 0.3333, 0.2194], ["C", 0.6667, 0.6667, 0.2194], ["C", 0.8333, 0.0, 0.2194], ["C", 0.6667, 0.1667, 0.2194], ["C", 0.8333, 0.5, 0.2194], ["C", 0.0, 0.8333, 0.2194], ["C", 0.0, 0.3333, 0.2194], ["H", 0.1667, 0.6667, 0.2414], ["H", 0.3333, 0.0, 0.2414], ["H", 0.1667, 0.1667, 0.2414], ["H", 0.3333, 0.5, 0.2414], ["H", 0.5, 0.8333, 0.2414], ["H", 0.5, 0.3333, 0.2414], ["H", 0.6667, 0.6667, 0.2414], ["H", 0.8333, 0.0, 0.2414], ["H", 0.6667, 0.1667, 0.2414], ["H", 0.8333, 0.5, 0.2414], ["H", 0.0, 0.8333, 0.2414], ["H", 0.0, 0.3333, 0.2414], ["Si", 0.6556, 0.2002, 0.7401], ["O", 0.8259, 0.314, 0.89], ["O", 0.4434, 0.3184, 0.9223], ["O", 0.5139, 0.5261, 0.5954], ["Hf", 0.3583, 0.2043, 0.7578], ["Si", 0.116, 0.4055, 0.7152], ["O", 0.0973, 0.4486, 0.8978], ["O", 0.6663, 0.3158, 0.9694], ["Si", 0.68, 0.6296, 0.7132], ["O", 0.1266, 0.9619, 0.6375], ["O", 0.5264, 0.8953, 0.9183], ["O", 0.8948, 0.9696, 0.7462], ["O", 0.8469, 0.8051, 0.6437], ["O", 0.8328, 0.0371, 0.6849], ["Hf", 0.8904, 0.5252, 0.7646], ["O", 0.9478, 0.3925, 0.7812], ["O", 0.9913, 0.3429, 0.6383], ["O", 0.598, 0.5113, 0.6489], ["O", 0.0135, 0.9912, 0.5926], ["Si", 0.6638, 0.173, 0.9574], ["O", 0.9601, 0.2045, 0.925], ["O", 0.985, 0.6126, 0.922], ["O", 0.0242, 0.2888, 0.7393], ["O", 0.6636, 0.1465, 0.7087], ["O", 0.6107, 0.3204, 0.8687], ["O", 0.7396, 0.3743, 0.7425], ["O", 0.0171, 0.4581, 0.6997], ["Hf", 0.9945, 0.7496, 0.6236], ["O", 0.9311, 0.5791, 0.6496], ["Hf", 0.3471, 0.8525, 0.9359], ["Si", 0.9319, 0.2484, 0.7674], ["O", 0.6628, 0.0379, 0.867], ["O", 0.5456, 0.8673, 0.735], ["O", 0.6758, 0.8347, 0.9657], ["Si", 0.548, 0.4862, 0.9307], ["O", 0.7634, 0.5623, 0.7899], ["O", 0.8733, 0.1792, 0.5962], ["Si", 0.063, 0.1741, 0.9449], ["O", 0.0135, 0.6549, 0.7368], ["O", 0.7017, 0.5341, 0.9158], ["O", 0.5815, 0.3174, 0.6881], ["O", 0.9969, 0.5106, 0.9685], ["O", 0.8573, 0.6606, 0.9664], ["O", 0.1661, 0.8061, 0.6818], ["Hf", 0.7527, 0.9843, 0.7224], ["Hf", 0.9556, 0.9986, 0.6617], ["O", 0.3504, 0.0367, 0.9207], ["O", 0.1414, 0.8155, 0.5943], ["Hf", 0.9969, 0.6286, 0.6954], ["O", 0.9956, 0.5965, 0.8712], ["O", 0.6494, 0.1759, 0.926], ["O", 0.9677, 0.1476, 0.7866], ["O", 0.6859, 0.3359, 0.5978], ["O", 0.1096, 0.0524, 0.6886], ["O", 0.506, 0.6038, 0.9195], ["Si", 0.613, 0.5516, 0.7778], ["O", 0.99, 0.0326, 0.9657], ["Si", 0.4249, 0.8118, 0.616], ["Si", 0.024, 0.2652, 0.6142], ["Si", 0.3232, 0.1614, 0.9333], ["O", 0.1626, 0.0779, 0.7708], ["Si", 0.9891, 0.6434, 0.954], ["O", 0.3399, 0.7117, 0.9653], ["O", 0.2626, 0.5378, 0.7281], ["O", 0.3866, 0.767, 0.6847], ["O", 0.7664, 0.631, 0.8514], ["O", 0.6913, 0.8347, 0.5933], ["O", 0.7823, 0.9096, 0.896], ["O", 0.6569, 0.6083, 0.746], ["O", 0.8291, 0.6702, 0.5962], ["Si", 0.5138, 0.409, 0.6737], ["Hf", 0.6406, 0.6796, 0.6216], ["O", 0.2428, 0.7317, 0.9046], ["Si", 0.0871, 0.5973, 0.8971], ["Hf", 0.449, 0.6939, 0.7134], ["Si", 0.2303, 0.2189, 0.6933], ["O", 0.5229, 0.7667, 0.6346], ["O", 0.1532, 0.3161, 0.6933], ["Hf", 0.8361, 0.3876, 0.6275], ["O", 0.801, 0.1623, 0.9689], ["O", 0.317, 0.2398, 0.7217], ["Hf", 0.7797, 0.5089, 0.8796], ["O", 0.7033, 0.2272, 0.6539], ["O", 0.3287, 0.1566, 0.9667], ["O", 0.3459, 0.2881, 0.6682], ["O", 0.514, 0.0227, 0.9682], ["O", 0.7606, 0.1449, 0.7553], ["O", 0.5973, 0.6633, 0.7977], ["O", 0.9458, 0.168, 0.8727], ["Si", 0.9891, 0.0129, 0.7746], ["O", 0.3007, 0.1587, 0.5972], ["O", 0.3151, 0.8276, 0.6375], ["Si", 0.5977, 0.1786, 0.6794], ["Si", 0.9602, 0.2842, 0.8961], ["O", 0.1614, 0.34, 0.5941], ["Hf", 0.6102, 0.1608, 0.8873], ["Si", 0.3277, 0.8639, 0.6698], ["O", 0.4736, 0.3907, 0.7765], ["Si", 0.1497, 0.074, 0.6133], ["O", 0.8086, 0.6218, 0.6995], ["O", 0.518, 0.518, 0.6996], ["O", 0.9833, 0.5001, 0.5961], ["O", 0.6788, 0.7775, 0.7062], ["O", 0.4974, 0.9616, 0.5974], ["O", 0.3335, 0.6787, 0.5948], ["Hf", 0.6422, 0.809, 0.9255], ["O", 0.4401, 0.0345, 0.6755], ["O", 0.5333, 0.4943, 0.9645], ["O", 0.1527, 0.3141, 0.9652], ["O", 0.1678, 0.1439, 0.9253], ["Hf", 0.7745, 0.7563, 0.8214], ["O", 0.7952, 0.9217, 0.8418], ["O", 0.1405, 0.7996, 0.9643], ["Si", 0.7984, 0.0076, 0.869], ["O", 0.0723, 0.1572, 0.6315], ["O", 0.4954, 0.1319, 0.7523], ["O", 0.9317, 0.8774, 0.7952]]}, "definitions": "The barrier for holes is the channel's valence edge less the insulator's, and that for electrons is the insulator's conduction edge less the channel's. By our own rule, the glass's valence edge passes over one filled level for every 20 anions, which in oxides usually puts it 0.2 to 0.7 eV under the highest, and with nitrogen can put it further. Its conduction edge passes over up to as many empty levels that are spread over fewer than ten atoms.", "run_times": ["r²SCAN and HSE06 on the channel's crystal (8 atoms): 8 s on 16 vCPUs (Intel Xeon).", "melt, quench and vibrations of the glass with PET-MAD, 6 runs (105 atoms): 2,410 to 2,754 s each on 4 vCPUs (AMD EPYC).", "r²SCAN relaxation of the glass in the DFT code, 6 runs (105 atoms): 123 to 707 s each on 16 vCPUs (AMD EPYC, Intel Xeon).", "levels of the glass in the DFT code, once with HSE06 and twice with dielectric-dependent PBE0, 6 runs (105 atoms): 325 to 522 s each on 16 vCPUs (AMD EPYC).", "melt and quench of the insulator on the channel with PET-MAD, 10 runs (285 atoms): 1,143 to 1,670 s each on 16 vCPUs (AMD EPYC).", "r²SCAN relaxation of the stack in the DFT code, 10 runs (381 atoms): 181 to 527 s each on 16 vCPUs (AMD EPYC, Intel Xeon)."]}